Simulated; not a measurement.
{"formula": "NiPt", "space_group": "Pmma", "property": "relaxed structure and formation energy", "method": {"name": "r²SCAN", "program": "dft", "known_error": "On magnetic metals in our tests, it missed measured formation enthalpies by 0.08 eV per atom and volumes by 2% on average. Its competing phases and elements may have used one too. Put on one zero, their energies agreed within 0.13 meV per atom in nine of ten, but about one magnetic run in fifty ended in another state."}, "notes": ["A learned potential took the relaxation's first steps, and DFT finished it. No distortion of lower symmetry was looked for, except any that an order of spins or orbitals brings, so the crystal may be unstable against one.", "The values with spin–orbit coupling rest on a further run, with no atom moved and the spins started along c. All the others leave it out.", "The hull is built from a list of measured and predicted phases of these elements, in the same method. Most of those were relaxed by a learned potential and then loosely by DFT, which in a few left the potential's cell as it was.", "In our tests the cohesive energies of 22 transition metals missed by 0.4 eV per atom on average, and a compound carries its elements' errors in proportion.", "The states at the Fermi level are averaged over about 0.1 eV.", "The formation energy is relative to ferromagnetic fcc Ni and fcc Pt.", "r²SCAN can give a metal moments that are too large, or that the real one lacks, and can choose the wrong order."], "values": {"formation_energy_eV_per_atom": -0.094, "energy_above_hull_meV_per_atom": 38, "cohesive_energy_eV_per_atom": 5.26, "band_gap_eV": 0.0, "states_at_fermi_level_per_eV_per_atom": 0.86, "unenhanced_sommerfeld_coefficient_mJ_per_K2_per_mol_of_atoms": 2.04, "density_g_per_cm3": 16.01, "volume_Å3_per_atom": 13.16, "magnetic_order": "ferromagnetic", "kind_of_order_is_decided_in_this_method": true, "net_moment_μB_per_formula_unit": 1.36, "formation_energy_with_spin_orbit_eV_per_atom": -0.085, "band_gap_with_spin_orbit_eV": 0.0, "states_at_fermi_level_with_spin_orbit_per_eV_per_atom": 0.88, "dimensions_of_bonding": 3, "is_polar": false, "nearest_neighbours_Å": {"Ni–Pt": 2.6}, "neighbours": {"Ni": "8 Pt (2 at 2.60, 4 at 2.61 and 2 at 2.64 Å) and 4 Ni at 2.73 Å [anticuboctahedron]", "Pt": "8 Ni (2 at 2.60, 4 at 2.61 and 2 at 2.64 Å) and 4 Pt (2 at 2.73 and 2 at 2.77 Å) [anticuboctahedron]"}, "lowest_mixture_of_other_formulas": [{"formula": "Ni4Pt3", "space_group": "Immm", "share_of_atoms": 0.636, "formation_energy_eV_per_atom": -0.113, "structure_is_from": "Alexandria"}, {"formula": "Ni3Pt5", "space_group": "P4/mmm", "share_of_atoms": 0.364, "formation_energy_eV_per_atom": -0.125, "structure_is_from": "Alexandria"}], "energy_above_that_mixture_meV_per_atom": 24}, "measured": ["Measured on Pt0.5Ni0.5 (alloy, disordered fcc, Fm-3m): Sommerfeld coefficient 12.81 mJ/(K²·mol of atoms) (polycrystal, disordered, low-temperature specific heat).", "Measured on Pt0.5Ni0.5 (alloy, disordered fcc, Fm-3m): band gap 0 eV (a metal, no gap).", "Measured on NiPt (P4/mmm): formation enthalpy -19 kJ/mol (298 K, calorimetry).", "Measured on NiPt (P4/mmm): formation enthalpy -19 kJ/mol, or -0.096 eV/atom (298 K, calorimetry).", "Measured on Ni0.5Pt0.5 (alloy, Fm-3m): saturation moment per atom 0.22 μB (average moment per atom)."], "structure": {"cell": {"a": 4.314, "b": 2.732, "c": 4.468}, "sites": [["Ni", "2e", 0.25, 0, 0.188], ["Pt", "2f", 0.25, 0.5, 0.6941]], "relaxed_in": "r²SCAN", "before_relaxation": {"source": "a calculated one from the Alexandria database", "space_group": "Pmma", "cell": {"a": 4.376, "b": 2.711, "c": 4.538}, "sites": [["Ni", "2e", 0.25, 0, 0.1795], ["Pt", "2f", 0.25, 0.5, 0.6885]]}}, "notes_on_the_results": {"notes": ["The crystal lies 38 meV per atom above another structure of this formula, one from the Materials Project in space group P4/mmm. That structure has a formation energy of −0.132 eV per atom and 13.1 Å³ per atom, and is listed with 2 atoms in its primitive cell. On its own mesh of k-points, that structure's gap is zero in r²SCAN. The Materials Project or the COD lists a sample in that space group."]}, "run_times": {"relaxation_and_ground_state": ["The learned potential PET-OMat, first guess at the structure, which DFT may not use (4 atoms): 12 s on 4 vCPUs (AMD EPYC).", "r²SCAN single point, 26 runs: from 6 s (4 atoms, 160 k-points, spin-polarised) to 31 s (8 atoms, 300 k-points, spin-polarised, light settings) on 4 vCPUs (AMD EPYC), summing to 7.7 min.", "r²SCAN single point, 3 runs (8 atoms, spin-polarised): from 11 s (832 k-points) to 38 s (1,920 k-points) on 16 vCPUs (AMD EPYC), summing to 79 s.", "r²SCAN relaxation, 8 runs (spin-polarised): from 13 s (4 atoms, 756 k-points, 8 steps) to 42 s (8 atoms, 1,920 k-points, 4 steps) on 16 vCPUs (AMD EPYC), summing to 2.7 min.", "r²SCAN single point (4 atoms, 600 k-points, spin-polarised, light settings): 20 s on 4 vCPUs (AMD EPYC).", "r²SCAN single point with band energies (4 atoms, 3,840 k-points, bands at 624 k-points, spin-polarised): 18 s on 16 vCPUs (AMD EPYC).", "r²SCAN single point with density of states (4 atoms, 2,662 k-points, spin-polarised): 14 s on 16 vCPUs (AMD EPYC).", "r²SCAN+SOC single point with density of states (4 atoms, 2,662 k-points): 2.8 min on 16 vCPUs (AMD EPYC).", "Together these used 2.5 vCPU-hours."]}}